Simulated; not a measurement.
{"formula": "Ta2O5", "space_group": "C2/m", "property": "Seebeck coefficient against doping and temperature", "of": {"carriers": "holes"}, "method": {"name": "Boltzmann equation at a constant relaxation time, on HSE06's bands with spin–orbit coupling, as our own script fitted them to its levels and r²SCAN's", "program": "The DFT code and BoltzTraP2 26.3.1"}, "notes": ["BoltzTraP2 interpolated the bands from 473 k-points that symmetry leaves distinct, and misses further points near the edges by about 1 meV.", "Each mass is that of one parabolic band with as many holes and the same conductivity or Seebeck coefficient.", "The values without an axis are for grains of all orientations side by side. In so low a symmetry the axes are the conductivity's principal ones, which are found anew at each doping and temperature.", "While one sign of carrier conducts, the coefficient depends on how the relaxation time changes with energy, and not on its length. The second set of values has scattering in proportion to the density of states, which in doped crystals missed measurements by more, nearly always falling short, and sometimes had the wrong sign.", "Doping only moves the Fermi level in the static crystal's bands, which is crude at 10²¹ per cm³. Phonon drag and polarons are left out, and whether the crystal can be so doped or so heated isn't calculated.", "The remaining notes are on the crystal's structure and ground state.", "The gap in r²SCAN is typically 20 to 30% too narrow, by our tests."], "caution": "Some of these results are doubtful; see the notes after them.", "values": {"net_doping_per_cm3": [1e+18, 1e+19, 1e+20, 1e+21], "seebeck_coefficient_microvolt_per_K": {"300 K": [662, 463, 266, 96], "600 K": [746, 548, 351, 167], "900 K": [800, 602, 404, 214]}, "seebeck_coefficient_with_scattering_by_density_of_states_microvolt_per_K": {"300 K": [638, 440, 243, 55], "600 K": [701, 503, 305, 116], "900 K": [750, 552, 354, 165]}, "seebeck_coefficient_by_axis_microvolt_per_K": {"best conducting": {"300 K": [664, 466, 269, 98], "600 K": [751, 553, 356, 172], "900 K": [806, 607, 410, 220]}, "second": {"300 K": [656, 458, 261, 93], "600 K": [737, 539, 342, 157], "900 K": [788, 590, 393, 202]}, "third": {"300 K": [664, 466, 271, 103], "600 K": [740, 542, 344, 150], "900 K": [779, 581, 382, 187]}}, "conductivity_over_relaxation_time_1e18_per_ohm_m_s": {"300 K": [0.012, 0.12, 1.2, 12], "600 K": [0.011, 0.11, 1.1, 11], "900 K": [0.011, 0.11, 1.0, 10]}, "conductivity_over_relaxation_time_by_axis_1e18_per_ohm_m_s": {"best conducting": {"300 K": [0.023, 0.23, 2.3, 23], "600 K": [0.023, 0.23, 2.3, 22], "900 K": [0.021, 0.21, 2.1, 21]}, "second": {"300 K": [0.011, 0.11, 1.1, 10], "600 K": [0.01, 0.1, 1.0, 9.4], "900 K": [0.0089, 0.089, 0.89, 8.3]}, "third": {"300 K": [0.0016, 0.016, 0.15, 1.6], "600 K": [0.0015, 0.015, 0.15, 1.4], "900 K": [0.0013, 0.013, 0.13, 1.2]}}, "fermi_level_below_the_valence_band_top_eV": {"300 K": [-0.14, -0.08, -0.02, 0.09], "600 K": [-0.33, -0.21, -0.09, 0.06], "900 K": [-0.54, -0.36, -0.18, 0.02]}, "conductivity_mass_in_electron_masses": {"300 K": [2.3, 2.3, 2.3, 2.4], "600 K": [2.5, 2.5, 2.5, 2.6], "900 K": [2.7, 2.7, 2.7, 2.8]}, "seebeck_mass_in_electron_masses": {"300 K": [3.7, 3.7, 3.6, 3.4], "600 K": [3.5, 3.5, 3.5, 3.6], "900 K": [3.6, 3.6, 3.6, 3.6]}, "highest_power_factor_over_relaxation_time_1e10_W_per_m_K2_s": {"300 K": 11, "600 K": 30, "900 K": 46}, "doping_at_that_power_factor_per_cm3": {"300 K": 4e+20, "600 K": 1e+21, "900 K": 1e+21}, "seebeck_coefficient_at_that_power_factor_microvolt_per_K": {"300 K": 151, "600 K": 167, "900 K": 214}, "gap_of_these_bands_eV": 3.8}, "structure": {"cell": {"a": 12.996, "b": 3.836, "c": 3.879, "beta": 90.36}, "sites": [["Ta", "4i", 0.1459, 0, 0.0296], ["O", "2a", 0, 0, 0], ["O", "4i", 0.1491, 0, 0.5081], ["O", "4i", 0.3148, 0, 0.9983]], "relaxed_in": "r²SCAN", "starting_structure": "a calculated one from the Open Quantum Materials Database"}, "ground_state": {"method": "r²SCAN", "program": "dft", "energy_above_hull_meV_per_atom": 14, "magnetic_order": "none"}, "notes_on_the_results": {"notes": ["The bands are r²SCAN's, corrected by a fit to HSE06's own levels at 69 k-points. Near the edges the fit misses a point that is left out of it by about 2 meV, on average.", "The bands have a gap of 3.80 eV, against a gap of 2.81 eV in r²SCAN with spin–orbit coupling.", "Within 0.3 eV of their top, the valence bands have maxima at the zone-boundary point k = (0.5, 0.5, −0.5) (one valley) and at a point near k = (0, 0.5, 0.5) (2 valleys, 0.10 eV lower). Here k is in the reciprocal axes of the conventional cell. Valleys with a barrier of under 15 meV between them count as one.", "The highest power factor is sought among the dopings of 10¹⁷ to 10²¹ per cm³ that give the coefficient the carriers' own sign, and leave the Fermi level within 0.5 eV of the gap. At 600 and 900 K it is still rising at one of those limits.", "The remaining notes are on the crystal's structure and ground state.", "The crystal lies 14 meV per atom above another structure of this formula, one built by analogy with a form of Nb₂O₅, in space group C2/c."], "on_the_method": {"known_error": "In our only tests with gaps over 1 eV in r²SCAN, on three oxides and TiCoSb, whose gaps reach 2.2 eV, it fell short of all 14 measured coefficients, typically by a third."}}, "run_times": {"this_property": ["r²SCAN+SOC single point with band energies, 5 runs (7 atoms, 100 k-points): from 6 s (bands at 21 k-points) to 11 s (bands at 138 k-points) on 16 vCPUs (AMD EPYC), summing to 48 s.", "Gaussian-process model of a hybrid's correction to the bands, 3 runs: 1 to 2 s each on 4 vCPUs (Intel Xeon), summing to 5 s.", "HSE06+SOC single point with band energies, 2 runs (7 atoms, 60 k-points, light settings): 36 s (bands at 20 k-points) and 43 s (bands at 28 k-points) on 16 vCPUs (AMD EPYC).", "BoltzTraP2, band interpolation and Boltzmann transport (7 atoms, 8 bands, 473 irreducible k-points): 8 s on 4 vCPUs (Intel Xeon).", "BoltzTraP2, band interpolation and search for valleys (7 atoms, 8 bands, 473 irreducible k-points): 5 s on 4 vCPUs (Intel Xeon).", "Together these used 35 vCPU-minutes."]}}